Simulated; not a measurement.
{"formula": "Na3GdCl6", "space_group": "R3", "property": "relaxed structure and formation energy", "method": {"name": "r²SCAN+rVV10", "program": "dft"}, "notes": ["A learned potential took the relaxation's first steps, and DFT finished it. No distortion of lower symmetry was looked for, except any that an order of spins or orbitals brings, so the crystal may be unstable against one.", "The hull is built from a list of measured and predicted phases of these elements, in the same method. Most of those were relaxed by a learned potential and then loosely by DFT, which in a few left the potential's cell as it was.", "A label such as Na1 counts that element's sites, in the structure's order.", "The formation energy is relative to bcc Na, ferromagnetic hcp Gd and Cl₂ molecules.", "The gap of a halide in r²SCAN+rVV10 is typically 25 to 35% too narrow, by our tests.", "r²SCAN+rVV10 can choose the wrong magnetic order, or give one to a crystal that really has none."], "caution": "Some of these results are doubtful; see the notes after them.", "structure": {"cell": {"a": 6.912, "c": 18.623}, "sites": [["Na", "3a", 0, 0, 0], ["Na", "3a", 0, 0, 0.199], ["Na", "3a", 0, 0, 0.4947], ["Gd", "3a", 0, 0, 0.6926], ["Cl", "9b", 0.0314, 0.3454, 0.7657], ["Cl", "9b", 0.0336, 0.6683, 0.2676]], "relaxed_in": "r²SCAN+rVV10", "before_relaxation": {"source": "a guess, made by putting other elements into another crystal's structure, and relaxing or resizing it with learned potentials", "space_group": "R3", "cell": {"a": 6.947, "c": 18.774}, "sites": [["Na", "3a", 0, 0, 0], ["Na", "3a", 0, 0, 0.199], ["Na", "3a", 0, 0, 0.4944], ["Gd", "3a", 0, 0, 0.6921], ["Cl", "9b", 0.0336, 0.3439, 0.766], ["Cl", "9b", 0.0348, 0.6693, 0.2682]]}}, "values": {"formation_energy_eV_per_atom": -2.35, "energy_above_hull_meV_per_atom": 15, "cohesive_energy_eV_per_atom": 3.91, "band_gap_eV": 4.31, "gap_is_direct": false, "least_direct_gap_eV": 4.44, "density_g_per_cm3": 2.84, "volume_Å3_per_atom": 25.69, "magnetic_order": "ferromagnetic", "kind_of_order_is_decided_in_this_method": false, "net_moment_μB_per_formula_unit": 7.0, "dimensions_of_bonding": 3, "is_polar": true, "nearest_neighbours_Å": {"Gd–Cl": 2.66, "Na–Cl": 2.72}, "neighbours": {"Na1": "6 Cl (3 at 2.72 and 3 at 2.84 Å) [NaCl₆ octahedron, angles 82 to 101°]", "Na2": "6 Cl (3 at 2.73 and 3 at 2.85 Å) [NaCl₆ octahedron, angles 82 to 100°]", "Na3": "6 Cl (3 at 2.74 and 3 at 2.87 Å) [NaCl₆ octahedron, angles 78 to 103°]", "Gd": "6 Cl (3 at 2.66 and 3 at 2.69 Å) [GdCl₆ octahedron, angles 84 to 96°]", "Cl1": "1 Gd at 2.66 Å and 3 Na (1 at 2.74, 1 at 2.84 and 1 at 2.85 Å)", "Cl2": "1 Gd at 2.69 Å and 3 Na (1 at 2.72, 1 at 2.73 and 1 at 2.87 Å)"}, "shortest_distances_of_other_pairs_Å": {"Na–Gd": 3.69, "Na–Na": 3.71}, "lowest_mixture_of_other_formulas": [{"formula": "NaCl", "space_group": "Fm-3m", "share_of_atoms": 0.6, "formation_energy_eV_per_atom": -2.147, "structure_is_from": "the Materials Project"}, {"formula": "GdCl3", "space_group": "P6_3/m", "share_of_atoms": 0.4, "formation_energy_eV_per_atom": -2.69, "structure_is_from": "the Materials Project"}], "energy_above_that_mixture_meV_per_atom": 15}, "notes_on_the_results": {"notes": ["The lowest orders that were compared lie within 1 meV per magnetic atom of each other, so in this method the crystal would order only below about 10 K, if at all, unless other pairs of spins couple more strongly.", "Through its 6 Cl, Na1 shares a face with 1 Na, edges with 3 Gd, and corners with 9 Na (Na–Cl–Na 119 to 132°). Through its 6 Cl, Na2 shares a face with 1 Na, edges with 3 Na, and corners with 3 Na (Na–Cl–Na 119°) and 6 Gd. Through its 6 Cl, Na3 shares a face with 1 Gd, edges with 3 Na, and corners with 6 Na (Na–Cl–Na 127 to 132°) and 3 Gd. Through its 6 Cl, Gd shares a face with 1 Na, edges with 3 Na, and corners with 9 Na.", "Another structure of this formula, one built by analogy with a form of Na₃YCl₆, in space group P2_1/c, lies 6 meV per atom above the crystal.", "The relaxed crystal is itself among the listed phases, one built by analogy with a form of Na₃SmCl₆.", "The magnetic order is undecided, since the lowest states are too close to rank with confidence.", "The band gap runs from the top of the valence bands at Γ in the majority spin to the bottom of the conduction bands at the zone-boundary point k = (0.5, 0, 0.5) in the other. The least direct gap within one spin lies at Γ. Here k is in the reciprocal axes of the conventional cell."], "on_the_method": {"known_error": "On compounds with a large volume per atom in our tests, it missed measured formation enthalpies by 0.06 eV per atom and volumes by 1.7% on average. Its competing phases and elements may have used any of our builds. Put on one zero, their energies agreed within 0.13 meV per atom in nine of ten, but about one magnetic run in fifty ended in another state."}}, "run_times": {"relaxation_and_ground_state": ["The learned potential PET-OMat, first guess at the structure, which DFT may not use (10 atoms): 9 s on 4 vCPUs (AMD EPYC).", "r²SCAN+rVV10 single point, 3 runs (10 atoms, spin-polarised): from 10 s (50 k-points) to 16 s (4×4×4 k-mesh, light settings) on 4 vCPUs, summing to 40 s.", "r²SCAN+rVV10 single point, 6 runs (spin-polarised): from 9 s (20 atoms, 25 k-points, light settings) to 34 s (10 atoms, 196 k-points) on 16 vCPUs, summing to 2.4 min.", "r²SCAN+rVV10 relaxation (10 atoms, 50 k-points, spin-polarised, 5 steps): 13 s on 16 vCPUs (Intel Xeon).", "r²SCAN+rVV10 single point with band energies, 3 runs (10 atoms, 200 k-points, spin-polarised): from 9 s (bands at 15 k-points) to 16 s (bands at 25 k-points) on 16 vCPUs, summing to 41 s.", "Together these used 56 vCPU-minutes."]}}